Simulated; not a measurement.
{"formula": "Ba3SrN2F2", "space_group": "Cm", "property": "band gap", "method": {"name": "HSE06, without phonons or spin–orbit coupling, but for the values that name the coupling", "program": "dft", "known_error": "In our tests on 150 semiconductors to which it gave 1 to 4 eV, HSE06 missed the measured gap by 0.3 eV on average, and was up to about 1 eV too narrow in ionic ones."}, "notes": ["Coordinates of k are in the reciprocal axes of the conventional cell."], "structure": {"cell": {"a": 13.252, "b": 3.918, "c": 6.832, "beta": 99.78}, "sites": [["Ba", "2a", 0, 0, 0], ["Ba", "2a", 0.2276, 0, 0.7363], ["Ba", "2a", 0.4973, 0, 0.4917], ["Sr", "2a", 0.7211, 0, 0.2358], ["N", "2a", 0.1115, 0, 0.3585], ["N", "2a", 0.6103, 0, 0.8665], ["F", "2a", 0.3428, 0, 0.1334], ["F", "2a", 0.8486, 0, 0.5698]], "relaxed_in": "r²SCAN", "starting_structure": "a calculated one, made by putting other elements into a structure from the Materials Project or the Crystallography Open Database and relaxing it with the learned potential PET-OMat"}, "values": {"band_gap_eV": 2.17, "gap_type": "direct", "valence_top_at": "zone-boundary point k = (1, 0, 0)", "conduction_bottom_at": "zone-boundary point k = (1, 0, 0)", "least_direct_gap_eV": 2.17, "band_gap_with_spin_orbit_eV": 2.15}, "ground_state": {"method": "r²SCAN", "program": "dft", "energy_above_hull_meV_per_atom": 3, "band_gap_eV": 1.47, "magnetic_order": "none"}, "notes_on_the_results": {"notes": ["The valence bands are as high at a point near k = (1, 0.11, 0), to within 0.01 eV.", "The gap with spin–orbit coupling is HSE06's, less the 0.02 eV that the coupling takes from the gap in r²SCAN on this structure."]}, "run_times": {"this_property": ["HSE06 single point with band energies (8 atoms, 80 k-points, bands at 1 k-point): 18 s on 16 vCPUs (AMD EPYC).", "r²SCAN+SOC single point with band energies (8 atoms, 60 k-points, with a search for the band edges over many further k-points): 27 s on 16 vCPUs (AMD EPYC).", "Together these used 12 vCPU-minutes.", "Of these, the runs added for a study of the band edges with spin–orbit coupling (methods run: r²SCAN+SOC) used 7.2 vCPU-minutes.", "A calculation may also rest on runs that weren't added for it."]}}